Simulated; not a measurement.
{"formula": "BaTiO3", "space_group": "R3m", "property": "point defect", "of": {"defect": "Al on Ti's site"}, "method": {"name": "r²SCAN supercell at one k-point, searched from several starting structures in PBEsol, relaxed in VASP, given its energies by single points in our DFT code, corrected for its size, and set against HSE06's band edges, with VASP's changes of energy in a larger supercell of 130 atoms", "program": "VASP 6.6.1 for the supercells' structures, with our DFT code for their energies, our DFT code for the band edges and the permittivity, and pydefect 0.10.1 for the correction", "known_error": "Twenty-four acceptors' levels were 0.26 eV from measured ones on average, and mostly too deep, and localised holes were up to 0.8 eV too deep; formation energies were 0.5 eV off for Schottky and Frenkel pairs, nearly all in halides, and a like calculation of neutral oxygen vacancies was 0.8 eV off; those tests had no larger supercell, with which 21 acceptors' error fell from 0.22 to 0.16 eV. All those tests but the oxygen vacancies' had VASP's energies for the supercells, and not our DFT code's. The cells weren't relaxed again in our DFT code, which would usually change the energies only slightly. A capture's relaxation and emission peak are more sensitive to that."}, "notes": ["Charges from +1 to −1 were calculated, in a supercell of 60 atoms whose images lie 9.8 Å apart. There, at one mean-value k-point, away from Γ, VASP relaxed 13 defect structures with PBEsol, and then, with r²SCAN, the best at each charge that the defect held. A relaxation stops, often at its first step in the second functional, once it is predicted to gain under 4 meV more in the first or 8 meV in the second, and that gain is counted. One that runs out of steps may have up to 50 meV left. The size correction (after Kumagai and Oba) uses a static permittivity of 24 to 46 by axis.", "The remaining notes are on the crystal's structure and ground state.", "The gap in r²SCAN is typically 20 to 30% too narrow, by our tests."], "caution": "Some of these results are doubtful; see the notes after them.", "structure": {"cell": {"a": 5.68, "c": 6.994}, "sites": [["Ba", "3a", 0, 0, 0], ["Ti", "3a", 0, 0, 0.4865], ["O", "9b", 0.1635, 0.8365, 0.3496]], "relaxed_in": "r²SCAN", "starting_structure": "a measured one from the Crystallography Open Database"}, "values": {"host_band_gap_eV": 3.96, "stable_charges": [1, 0, -1], "transition_levels": [{"charges": "+1/0", "above_valence_band_eV": null, "below_conduction_band_eV": null}, {"charges": "0/-1", "above_valence_band_eV": 0.83, "below_conduction_band_eV": 3.13, "kind": "hole localised at the defect"}], "formation_energy_with_fermi_level_at_valence_band_top_eV": {"+1": 0.96, "0": 1.69, "-1": 2.52}, "formation_energy_with_fermi_level_in_mid_gap_eV": 0.54, "growth_for_these_energies": {"favours_the_defect": "most", "chemical_potentials_from_elements_at_0_K_eV": {"Al": -7.01, "Ti": -8.88}, "in_equilibrium_with": ["O₂ gas at 1000 K and 1 bar", "solid BaAl₂O₄ from the Materials Project", "solid Ba₂TiO₄ from the Materials Project"]}, "unpaired_electrons": {"+1": 0, "0": 1, "-1": 0}}, "ground_state": {"method": "r²SCAN", "program": "our DFT code", "energy_above_hull_meV_per_atom": 0, "magnetic_order": "none"}, "notes_on_the_results": {"notes": ["Aligned by the mean electrostatic potential, HSE06's valence-band top lies 0.71 eV below r²SCAN's, and its conduction-band bottom 0.42 eV above r²SCAN's, whose gap is 2.82 eV with the supercell's settings. Unless it is said below, a deep level stays put while those edges move, so its depth changes by that edge's shift.", "The formation energies and levels are from single points in our DFT code with r²SCAN, at the same k-point, on the structures that VASP relaxed: the perfect cell's and the defect's at charges of +1 and −1, and also as the trapped hole distorts it. The elements' energies are our DFT code's too, as the chemical potentials are. The structures, the spins, the orbitals that decide which states count, the changes in the larger supercell and the relaxation that follows a capture are VASP's. So are r²SCAN's own gap and band edges above, and the energy by which the perfect crystal traps a carrier, which therefore compares only roughly with the energies here.", "With r²SCAN, VASP also relaxed the states that are stable or nearly so in a larger supercell, of 130 atoms whose images lie 12.7 Å apart, and corrected them likewise. That changed their energies by +0.19 eV at +1, 0.00 eV at 0 with the hole trapped and +0.11 eV at −1. The results include those changes, while the structures, the relaxation that follows a capture and any other state's energy are the first cell's. Counting from the valence-band top, the first cell alone gave (+1/−1) at 0.82 eV. A still larger cell might move the formation energy by up to as much again, either way.", "The level (+1/0) isn't settled, since if the localised hole comes out too deep, it comes out too near the valence band. The crossing (+1/−1) doesn't depend on that, and lies 0.78 eV above the valence-band top. At the level (0/−1) the hole is localised on a pair of O that were 2.83 Å apart. Its energy is taken from the orbital that it empties, in the distorted cell with that orbital filled, since r²SCAN would spread it out, and moves with the valence-band top from r²SCAN to HSE06.", "At a charge of −1, it has 6 O at 1.96 to 2.05 Å, where Ti had 6 O at 1.87 to 2.16 Å. At a charge of +1, it has 6 O at 1.81 to 2.24 Å, where Ti had 6 O at 1.87 to 2.16 Å. At a charge of 0 the defect has the localised hole. It is shared by two O, which close from 2.83 to 2.55 Å and hold 49% and 31% of its orbital.", "No figures are given for its capture of an electron at a charge of 0, since this study doesn't settle them.", "By this method a hole also traps itself in the perfect crystal, by 0.29 eV, so no more than the rest of its depth binds it to the defect.", "These numbers aren't settled, and are only for information. Counted from the valence-band top, the runs put the level (+1/0) at 0.73 eV.", "O₂ is taken as no richer than at 1000 K and 1 bar, and all else is at 0 K. With the Fermi level less than 1.44 eV below the conduction-band bottom its energy is below zero, so it would form until it had pushed the Fermi level back.", "The charge 0 is stable by only 0.05 eV, which is within this method's error, so it may not be stable at all. This Al has no valence electron left to give once the defect's charge is −1, so at +1 the further holes are on the host's atoms, some of which may have formed a new bond. Only the nearest neighbours are listed, so longer bonds may be left out. In such a compound of Ti, HSE06's gap may be too wide as well as too narrow, and the levels' depths err with it. The edges' error also passes into the formation energies of charged states, and of those with a shallow or localised carrier."]}, "run_times": {"this_property": ["Our DFT code, r²SCAN single point, 6 runs: from 6 s (5 atoms, 128 k-points) to 2.2 min (60 atoms, 1 k-point, charged cell) on 4 vCPUs, summing to 4.2 min.", "Our DFT code, HSE06 single point with band energies (5 atoms, 128 k-points, bands at 2 k-points): 14 s on 16 vCPUs (AMD EPYC).", "Our DFT code, r²SCAN single point with band energies, 2 runs (5 atoms, 250 k-points): 6 s (bands at 4 k-points) and 11 s (bands at 22 k-points) on 4 vCPUs.", "Our DFT code, r²SCAN DFPT Γ-point phonons, permittivity and Born charges with their ground state (5 atoms, 128 k-points, 128-point k-mesh for the density and further k-points of its own for the field's response): 19 s on 4 vCPUs (AMD EPYC).", "pydefect, finite-size charge corrections, 22 runs: 2 to 3 s each on 4 vCPUs, summing to 54 s.", "Its runs, timed or not, include those on the perfect crystal, and any on an element, but not those behind its hull of competing phases."]}}